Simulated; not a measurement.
{"formula": "Zn2InPN4", "space_group": "Pmn2_1", "property": "refractive index and optical absorption", "method": {"name": "r²SCAN by independent particles, moved to HSE06's gap, without excitons, local fields, phonons or spin–orbit coupling", "program": "dft", "known_error": "In our tests on 54 crystals with direct gaps over 1.2 eV, it missed the refractive index measured below the gap by 3% on average, while Abbe numbers were about a quarter too high, and absorption near the edge was often only half the measured."}, "notes": ["The onsets share the error of HSE06's gap. In our tests on 150 semiconductors to which it gave 1 to 4 eV, HSE06 missed the measured gap by 0.3 eV on average, and was up to about 1 eV too narrow in ionic ones.", "The remaining notes are on the crystal's structure and ground state.", "The gap in r²SCAN is typically 20 to 30% too narrow, by our tests."], "structure": {"cell": {"a": 6.389, "b": 5.513, "c": 5.226}, "sites": [["Zn", "4b", 0.2477, 0.1693, 0], ["In", "2a", 0, 0.3477, 0.4984], ["P", "2a", 0, 0.6806, 0.0013], ["N", "2a", 0, 0.3912, 0.91], ["N", "2a", 0, 0.6959, 0.3167], ["N", "4b", 0.2096, 0.8222, 0.8864]], "relaxed_in": "r²SCAN", "starting_structure": "a calculated one from the Alexandria database"}, "values": {"refractive_index_at_long_wavelengths": 2.22, "electronic_permittivity": 4.94, "refractive_index_at_589_nm": 2.29, "refractive_index_at_589_nm_by_polarisation": {"along a": 2.31, "along b": 2.26, "along c": 2.3}, "birefringence_at_long_wavelengths": 0.043, "birefringence_at_589_nm": 0.053, "abbe_number": 24, "onset_of_direct_absorption_at_1_per_μm_eV": 3.32, "onset_above_band_gap_eV": 0.5, "onset_of_direct_absorption_at_10_per_μm_eV": 4.63, "direct_absorption_at_589_nm_per_μm": 0, "efficiency_of_an_ideal_solar_cell_0.5_μm_thick_by_direct_absorption_percent": 2.0}, "ground_state": {"method": "r²SCAN", "program": "dft", "energy_above_hull_meV_per_atom": 0, "magnetic_order": "none"}, "notes_on_the_results": {"notes": ["Every transition is moved up by 0.98 eV, which makes the least direct gap 2.83 eV, as in HSE06. That is also its band gap, to within 0.02 eV.", "The transition across r²SCAN's least direct gap, at Γ, is forbidden or nearly so: its Kane energy 2|p|²/m is under 0.01 eV. The first transition at that point whose mean Kane energy is 1 eV or more lies 0.35 eV higher.", "Direct absorption that is under 1 per μm, but can still matter in a thick piece, begins at the least direct gap of 2.83 eV.", "Some polarisation reaches 1 per μm at 3.20 eV, and at 3.50 eV all of them do, a spread of 0.30 eV. By axis, it is first reached at 3.20 eV along a, 3.45 eV along b and 3.50 eV along c.", "Up to 10 eV, the mean ε₂, smoothed, has a peak of 6.4 at 8.7 eV.", "Sunlight (AM1.5G) offers 3.0 mA/cm² above the band gap of 2.81 eV, of which a film 500 nm thick on a mirror, with no reflection at its front, absorbs 0.9. With only the radiative loss of a perfect absorber with that gap, a film's efficiency would be 2.0%."]}, "run_times": {"this_property": ["HSE06 single point with band energies (16 atoms, 54 k-points, bands at 2 k-points): 2.8 min on 16 vCPUs (Intel Xeon).", "r²SCAN single point with independent-particle optics, 2 runs (16 atoms, 96 k-points): 32 s (1 k-point for the optics, 23 empty bands) and 8.5 min (43 empty bands) on 4 vCPUs (Intel Xeon).", "Together these used 81 vCPU-minutes."]}}